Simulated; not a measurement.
{"formula": "BaSr2TiO5", "space_group": "Immm", "property": "band gap", "method": {"name": "HSE06, without phonons or spin–orbit coupling, but for the values that name the coupling", "program": "dft"}, "structure": {"cell": {"a": 3.878, "b": 5.987, "c": 11.74}, "sites": [["Ba", "2a", 0, 0, 0], ["Sr", "4j", 0.5, 0, 0.2863], ["Ti", "2c", 0.5, 0.5, 0], ["O", "2d", 0.5, 0, 0.5], ["O", "8l", 0, 0.2309, 0.376]], "relaxed_in": "r²SCAN", "starting_structure": "a calculated one from the Alexandria database"}, "values": {"band_gap_eV": 4.31, "gap_type": "direct", "valence_top_at": "Γ", "conduction_bottom_at": "Γ", "least_direct_gap_eV": 4.31, "band_gap_with_spin_orbit_eV": 4.31}, "ground_state": {"method": "r²SCAN", "program": "dft", "energy_above_hull_meV_per_atom": 29, "band_gap_eV": 3.18, "magnetic_order": "none"}, "notes_on_the_results": {"notes": ["Spin–orbit coupling doesn't change the gap in r²SCAN on this structure, and so is taken not to change HSE06's."], "on_the_method": {"known_error": "In our tests on 35 oxides of early transition metals to which it gave over 4 eV, HSE06's gap was always wider than the measured one, mostly an edge of absorption, by 1.0 eV on average."}}, "run_times": {"this_property": ["HSE06 single point with band energies (9 atoms, 48 k-points, bands at 4 k-points): 15 s on 16 vCPUs (AMD EPYC).", "r²SCAN+SOC single point with band energies (9 atoms, 64 k-points, with a search for the band edges over many further k-points): 9 s on 16 vCPUs (AMD EPYC).", "Together these used 6.4 vCPU-minutes.", "Of these, the runs added for a study of the band edges with spin–orbit coupling (methods run: r²SCAN+SOC) used 2.4 vCPU-minutes.", "A calculation may also rest on runs that weren't added for it."]}}